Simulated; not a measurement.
{"formula": "K2LiInP2", "space_group": "Ibam", "property": "electric field gradients and quadrupole couplings", "method": {"name": "r²SCAN+rVV10", "program": "dft", "known_error": "In our tests on 74 crystals, 83 quadrupole couplings of various elements lay typically 10% from the measured ones, and within 25% four times in five, though small ones can be far off."}, "notes": ["The gradients are for atoms at rest. Vzz is the tensor's principal value of largest size. A coupling is the size of eQVzz/h, for the isotope's tabulated quadrupole moment Q (Stone, IAEA, INDC(NDS)-0833, 2021).", "Spin–orbit coupling is left out, which can move the gradients at and beside In. In our tests it moved some heavy elements' by next to nothing, and Bi's in Bi₂Se₃ by over half.", "The remaining notes are on the crystal's structure and ground state.", "The gap in r²SCAN+rVV10 is typically 20 to 30% too narrow, by our tests."], "caution": "Some of these results are doubtful; see the notes after them.", "structure": {"cell": {"a": 6.238, "b": 14.913, "c": 6.389}, "sites": [["K", "8j", 0.2331, 0.1757, 0], ["Li", "4a", 0, 0, 0.25], ["In", "4b", 0.5, 0, 0.25], ["P", "8j", 0.2397, 0.4035, 0]], "relaxed_in": "r²SCAN+rVV10", "starting_structure": "a calculated one, made by putting other elements into a structure from the Materials Project or the Crystallography Open Database and relaxing it with the learned potential PET-OMat"}, "values": {"sites": {"K": {"Vzz_1e21_V_per_m2": -0.65, "asymmetry": 0.87, "isotope": "39K", "quadrupole_coupling_size_MHz": 0.942, "highest_NQR_line_MHz": 0.528}, "Li": {"Vzz_1e21_V_per_m2": -0.08, "asymmetry": 0.83, "isotope": "7Li", "quadrupole_coupling_size_MHz": 0.078, "highest_NQR_line_MHz": 0.043}, "In": {"Vzz_1e21_V_per_m2": -1.77, "asymmetry": 0.67, "Vzz_axis": "along a", "isotope": "115In", "quadrupole_coupling_size_MHz": 33.0, "highest_NQR_line_MHz": 5.3}, "P": {"Vzz_1e21_V_per_m2": -5.62, "asymmetry": 0.16}}}, "ground_state": {"method": "r²SCAN+rVV10", "program": "dft", "energy_above_hull_meV_per_atom": 19, "magnetic_order": "none"}, "notes_on_the_results": {"notes": ["By Löwdin's projections, In's p orbital along the axis of Vzz holds 0.68 electrons, and the two across it 0.61 each on average. These counts move charge from anions to cations, so they compare only between sites with like neighbours, and to about 0.03 electron. In our tests an imbalance of under 0.2 electron followed the gradient poorly.", "Where the asymmetry is near 1, Vzz's sign and axis say little.", "The remaining notes are on the crystal's structure and ground state.", "The crystal lies 19 meV per atom above another structure of this formula, one built by analogy with a form of K₂LiInAs₂, in space group Cmce."]}, "run_times": {"this_property": ["r²SCAN+rVV10 single point with electric field gradients (12 atoms, 147 k-points): 15 s on 4 vCPUs (AMD EPYC).", "r²SCAN+rVV10 single point (12 atoms, 147 k-points): 18 s on 4 vCPUs (AMD EPYC).", "Together these used 2.2 vCPU-minutes."]}}